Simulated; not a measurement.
{"formula": "NiGe2P3", "space_group": "Imm2", "property": "orbital make-up of the electronic states", "method": {"name": "r²SCAN, with Löwdin's projections of the states", "program": "our DFT code", "known_error": "In our tests on 61 crystals, our DFT code and VASP agreed within 0.05 eV on a centre and 1 point on a share nine times in ten, but another choice of orbitals often changes a share by 10 to 60% of itself, and typically moves a centre by 0.1 eV, or by 0.3 for an early metal's d and 0.7 for a metal's p."}, "notes": ["Our DFT code projects the states on free atoms' orbitals, made orthogonal by Löwdin's method, and our own script averages over energy, so counts and shares are approximate.", "A shell's centre is the mean energy of the middle 80% of its filled states, over all its element's atoms, and its marks are the means around their 10% and 90% points. Its count includes its share of the bonds, so a formally empty shell has one too.", "Energies are from the Fermi level, and states are counted down to −12 eV, or −17 for Ge 4s, Ge 4p and P 3p. A shell may have gaps between its marks, so its centre is a mean and needn't be a level. Weight in a distant band can pull a mark far out, and the centre too.", "Densities of states are of both spins, and are converged to about 5%, except beside narrow peaks and in dips. Those at the Fermi level are averaged over about 0.1 eV, so beside a steep edge they take in its tail.", "The rest of the states lies in shells that aren't named, such as most elements' outer s, or in no orbital, as between the atoms. Most metals' empty p shells aren't projected on, so their neighbours' counts and shares take in part of that weight."], "values": {"filled_shells": {"Ni 3d": {"electrons_per_atom": 8.9, "centre_eV": -2.16, "lower_mark_eV": -4.0, "upper_mark_eV": -0.7}, "Ge 4s": {"electrons_per_atom": 1.3, "centre_eV": -9.84, "lower_mark_eV": -13.7, "upper_mark_eV": -4.0}, "Ge 4p": {"electrons_per_atom": 2.4, "centre_eV": null, "lower_mark_eV": null, "upper_mark_eV": -1.7}, "P 3p": {"electrons_per_atom": 3.6, "centre_eV": -4.25, "lower_mark_eV": -8.1, "upper_mark_eV": -1.4}}, "states_at_the_fermi_level_per_eV_per_atom": 0.25, "mean_states_per_eV_per_atom_in_ranges_from_the_fermi_level": {"−1.5 to 0 eV": 0.54, "−0.3 to 0 eV": 0.31, "0 to 0.3 eV": 0.2, "0 to 1.5 eV": 0.15}, "shares_at_the_fermi_level_percent": {"Ni 3d": 40, "P 3p": 36, "Ge 4p": 9, "Ge 4s": 2, "the rest": 13}, "states_at_the_fermi_level_per_eV_per_atom_of_its_element": {"Ni 3d": 0.61, "Ge 4s": 0.012, "Ge 4p": 0.071, "P 3p": 0.18}}, "structure": {"cell": {"a": 3.621, "b": 11.362, "c": 5.366}, "sites": [["Ni", "2a", 0, 0, 0], ["Ge", "4d", 0, 0.3363, 0.0108], ["P", "2b", 0, 0.5, 0.2765], ["P", "4d", 0, 0.1565, 0.233]], "relaxed_in": "r²SCAN", "starting_structure": "a calculated one from the Alexandria database"}, "ground_state": {"method": "r²SCAN", "program": "our DFT code", "energy_above_hull_meV_per_atom": 31, "magnetic_order": "none"}, "notes_on_the_results": {"notes": ["Part of Ge 4p lies far down, among the s bands, which pull its lower mark down to −12.0 eV, and can pull its centre too, which comes out at −5.43 eV, so neither is given as a value.", "Within 1.5 eV of the Fermi level the density of states, per eV and atom and averaged over about 0.1 eV, is highest (0.92) at −1.00 eV. It stays above half of that from −1.23 to −0.43 eV. Within 1.5 eV of the Fermi level it is lowest (0.072) at +0.95 eV."]}, "run_times": {"this_property": ["Our DFT code, r²SCAN single point with density of states (6 atoms, 10×10×10 k-mesh, 19×19×19 k-mesh for the density of states): 34 s on 16 vCPUs (AMD EPYC)."]}}